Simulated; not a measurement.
{"material": "Pm-3m HfIr₃(110) on Im-3m W(110)", "family": "joints between two conductors", "design": {"substrate": "W", "film": "HfIr3", "fit": 1}, "method": "One abrupt interface between two stoichiometric slabs in vacuum, at 0 K, with the film strained to the substrate. Indices are on the axes of each space group's standard setting. Each crystal was relaxed beforehand in r²SCAN+rVV10 in VASP. The learned potential PET-MAD ranked its faces and endings, and with D3 chose the arrangement, and but for magnetic metals and some other magnets set the film's thinning and inner displacements and each slab's far face, which DFT holds as they are. r²SCAN+rVV10 in our DFT code (PAW, 480 eV, dipole correction) relaxed up to 6 Å on each side of the interface, and the same atoms of each slab alone, for up to three pairs of endings. The values are those of the pair with the highest work of separation less the cost of its two cuts, which is the potential's less what the bare slabs gain in DFT.", "check_against_measurements": {"summary": "The works were compared with published values for 30 pairs. The 6 pairs of solid elements, whose values rest on estimated surface energies, were 0.27 J/m² off (root mean square), but the 24 of a metal on a carbide, nitride or boride, mostly measured as liquid drops and then raised by 28% (the median by which the solid metals' calculated surface energies exceed their liquids' measured surface tensions), were 1.3 J/m² too high on average, and their differences hardly beat predicting none (1.15 against 1.26 J/m²). The work functions of 41 faces, nearly all of elements, were 0.31 eV off, and 0.11 eV too low on average. Works between other compounds, and the distance, are unchecked. About a fifth of the library was added after this comparison: most of its magnets, ordered alloys and semimetals, every crystal of over 24 atoms, and those with Pr, Nd or a noble gas.", "properties": {"work of separation": {"bar": "missed, with an error in a change of 1.18 J/m², against a bar of 0.45 and 1.44 for predicting no change", "least_change_taken_as_resolved": "1.45 J/m²"}, "contact potential": {"bar": "missed, with an error in a change of 0.41 eV, against a bar of 0.30 and 0.82 for predicting no change", "least_change_taken_as_resolved": "0.45 eV"}}}, "warnings": ["Nothing tests how far the two crystals would react in time, or whether this interface could be grown. Other faces, endings or oxygen contents can give very different values."], "substrate": {"formula": "W", "space_group": "Im-3m", "lattice_lengths_A": [3.159, 3.159, 3.159], "face": "(110)", "cells_in_the_ending": 1, "outer_planes_before_relaxing": "W, W at 2.2 Å", "bare_work_function_eV": 4.99}, "film": {"formula": "HfIr3", "space_group": "Pm-3m", "lattice_lengths_A": [3.926, 3.926, 3.926], "face": "(110)", "cells_in_the_ending": 1, "outer_planes_before_relaxing": "Ir₂, HfIr at 1.4 Å, Ir₂ at 2.8 Å", "on_the_relaxed_bare_face": "each element's outermost atom lies at a depth of 0.0 Å for Ir and 1.3 Å for Hf", "note": "The lattice lengths are the unstrained crystal's, and the bare levels the strained film's.", "bare_work_function_eV": 4.76}, "fit": "2 cells of HfIr₃(110) on 6 of W(110), with [1-10] along [1-1-1], in 42.3 Å² and 76 atoms; the film is strained by −1.5% and −1.5% in the plane and +0.9% along its normal", "values": {"work_of_separation_J_per_m2": 5.87, "shortest_distance_across_A": 2.52, "contact_potential_eV": -0.23}, "standard_errors": {}, "definitions": {"work_of_separation_J_per_m2": "The energy to part the interface into two relaxed slabs, with the film still strained.", "shortest_distance_across_A": "The shortest distance between an atom of the substrate and one of the film.", "contact_potential_eV": "The film's work function less the substrate's, on the bare faces that join."}, "search": ["the learned potential PET-MAD, with D3's dispersion, relaxed 32 placings of 2 pairs of endings, and has a work of separation of 6.15 J/m² for this one", "HfIr₃ ends, before relaxing and in one cell of its face, in Ir₂, HfIr at 1.4 Å, Ir₂ at 2.8 Å"], "other_endings": ["in the same DFT with HfIr₃ ending in HfIr, Ir₂ at 1.4 Å, HfIr at 2.8 Å, which ranks 1.60 J/m² behind: contact potential −0.89 eV and work of separation 4.31 J/m², with a bare work function of 4.10 eV for HfIr₃ and Ir–W nearest across (its joined cell's furthest atom, of W, moved 0.21 Å)"], "bonding": "shortest distance across 2.52 Å (Ir–W, the film's atom first); contacts within 1.17 times their covalent radii and 0.7 Å of both atoms' shortest: Ir–W 28.3 per nm² at 2.52–2.78 Å", "structure": {"cell_A": [[-5.471, 0.0, 0.0], [0.0, -7.738, 0.0], [0.0, 0.0, 40.32]], "symbols": "W W W W W W W W W W W W W W W W W W W W W W W W W W W W W W W W W W W W Hf Ir Ir Ir Hf Ir Ir Ir Hf Ir Ir Ir Hf Ir Ir Ir Hf Ir Ir Ir Hf Ir Ir Ir Hf Ir Ir Ir Hf Ir Ir Ir Hf Ir Ir Ir Hf Ir Ir Ir", "substrate_atoms": 36, "positions_from_the_learned_potential_A": [[-2.73, -3.87, 7.35], [-3.65, -5.16, 9.5], [-2.74, -3.87, 11.73], [-3.65, -5.16, 13.96], [-2.74, -3.87, 16.15], [-3.73, -5.15, 18.37], [-3.65, -1.29, 7.35], [-4.56, -2.58, 9.5], [-3.65, -1.29, 11.73], [-4.56, -2.57, 13.96], [-3.63, -1.27, 16.22], [-4.48, -2.58, 18.37], [-5.47, -3.87, 7.35], [-0.91, -5.16, 9.5], [-5.47, -3.87, 11.73], [-0.91, -5.16, 13.96], [-5.47, -3.87, 16.15], [-0.99, -5.13, 18.34], [-0.91, -1.29, 7.35], [-1.82, -2.58, 9.5], [-0.91, -1.29, 11.73], [-1.82, -2.57, 13.96], [-0.89, -1.28, 16.22], [-1.74, -2.61, 18.34], [-1.82, -6.45, 7.35], [-2.73, -7.74, 9.5], [-1.82, -6.45, 11.73], [-2.74, -0.0, 13.98], [-1.84, -6.46, 16.22], [-2.74, -7.74, 18.52], [-4.56, -6.45, 7.35], [-5.47, -7.74, 9.5], [-4.56, -6.45, 11.73], [-5.47, -7.74, 13.98], [-4.58, -6.46, 16.22], [-5.47, -7.74, 18.53], [-4.1, -0.01, 32.97], [-1.36, -0.01, 32.95], [-0.0, -1.94, 31.69], [-2.73, -1.94, 31.7], [-1.37, -0.0, 30.23], [-4.1, -0.01, 30.29], [-2.74, -1.94, 28.85], [-5.46, -1.94, 28.85], [-4.1, -0.0, 27.46], [-1.37, -0.0, 27.45], [-5.47, -1.94, 26.05], [-2.73, -1.94, 26.06], [-1.37, -0.0, 24.63], [-4.1, -0.0, 24.66], [-2.73, -1.95, 23.26], [-5.46, -1.94, 23.28], [-4.1, -0.0, 21.9], [-1.36, -0.01, 21.81], [-0.21, -1.95, 20.5], [-2.87, -1.89, 20.47], [-4.1, -3.87, 32.97], [-1.36, -3.88, 32.95], [-0.0, -5.81, 31.69], [-2.73, -5.81, 31.7], [-1.37, -3.87, 30.23], [-4.1, -3.87, 30.29], [-2.74, -5.81, 28.85], [-5.46, -5.81, 28.85], [-4.1, -3.87, 27.46], [-1.37, -3.87, 27.45], [-5.47, -5.81, 26.05], [-2.73, -5.81, 26.06], [-1.37, -3.87, 24.64], [-4.1, -3.87, 24.64], [-2.74, -5.81, 23.27], [-0.0, -5.8, 23.26], [-4.1, -3.87, 21.85], [-1.36, -3.87, 21.82], [-5.32, -5.85, 20.47], [-2.52, -5.8, 20.5]], "relaxed_positions_A": [[-2.73, -3.87, 7.35], [-3.65, -5.16, 9.5], [-2.74, -3.87, 11.73], [-3.65, -5.17, 13.96], [-2.74, -3.87, 16.16], [-3.73, -5.15, 18.4], [-3.65, -1.29, 7.35], [-4.56, -2.58, 9.5], [-3.65, -1.29, 11.73], [-4.56, -2.57, 13.96], [-3.63, -1.28, 16.23], [-4.48, -2.59, 18.4], [-5.47, -3.87, 7.35], [-0.91, -5.16, 9.5], [-5.47, -3.87, 11.73], [-0.91, -5.16, 13.96], [-5.46, -3.87, 16.16], [-0.99, -5.12, 18.34], [-0.91, -1.29, 7.35], [-1.82, -2.58, 9.5], [-0.91, -1.29, 11.73], [-1.83, -2.57, 13.96], [-0.89, -1.29, 16.22], [-1.74, -2.62, 18.34], [-1.82, -6.45, 7.35], [-2.73, -7.74, 9.5], [-1.82, -6.45, 11.73], [-2.73, 0.0, 13.97], [-1.84, -6.45, 16.22], [-2.71, -7.75, 18.54], [-4.56, -6.45, 7.35], [-5.47, -7.74, 9.5], [-4.56, -6.45, 11.73], [-5.47, -7.74, 13.97], [-4.58, -6.46, 16.23], [-5.5, -7.73, 18.54], [-4.1, -0.01, 32.98], [-1.37, -0.01, 32.97], [-0.0, -1.94, 31.71], [-2.73, -1.94, 31.72], [-1.37, -0.0, 30.25], [-4.1, -0.01, 30.31], [-2.74, -1.94, 28.87], [-5.46, -1.94, 28.87], [-4.1, -0.0, 27.47], [-1.37, -0.0, 27.47], [-5.47, -1.94, 26.07], [-2.74, -1.94, 26.07], [-1.37, -0.0, 24.66], [-4.1, -0.0, 24.66], [-2.73, -1.95, 23.26], [-5.47, -1.94, 23.28], [-4.1, -0.0, 21.91], [-1.37, -0.0, 21.83], [-0.24, -1.95, 20.5], [-2.92, -1.88, 20.46], [-4.1, -3.87, 32.98], [-1.37, -3.88, 32.97], [-0.0, -5.81, 31.71], [-2.73, -5.81, 31.72], [-1.37, -3.87, 30.25], [-4.1, -3.87, 30.31], [-2.74, -5.81, 28.87], [-5.46, -5.81, 28.87], [-4.1, -3.87, 27.47], [-1.37, -3.87, 27.47], [-5.47, -5.81, 26.07], [-2.74, -5.81, 26.07], [-1.37, -3.87, 24.67], [-4.1, -3.87, 24.65], [-2.74, -5.8, 23.28], [-0.0, -5.8, 23.26], [-4.1, -3.87, 21.86], [-1.37, -3.87, 21.83], [-5.28, -5.87, 20.46], [-2.49, -5.8, 20.5]], "largest_force_eV_per_A": 0.046}, "run_times": ["structure search with the learned potential PET-MAD and D3 (76 atoms): 137 s on 16 vCPUs (AMD EPYC).", "r²SCAN+rVV10 relaxation of a slab in our DFT code, 5 runs (36 to 76 atoms): 30 to 280 s each on 16 vCPUs (AMD EPYC, Intel Xeon).", "r²SCAN+rVV10 single point of a slab in our DFT code, 5 runs (36 to 76 atoms): 24 to 145 s each on 16 vCPUs (AMD EPYC)."]}